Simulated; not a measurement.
{"formula": "FeZrTe", "space_group": "F-43m", "property": "infrared spectrum", "method": {"name": "r²SCAN, from the harmonic vibrations at Γ and the Born charges", "program": "dft", "known_error": "In our tests of r²SCAN on 200 measured infrared and Raman lines of 41 crystals, half of the frequencies were within 1.6% and nine in ten within 7%, soft ones worst, but no intensity was compared with a measurement."}, "notes": ["By symmetry, the optical modes are 2T2, seen in both Raman and infrared spectra.", "The lines are at their harmonic, transverse frequencies. Stability away from Γ wasn't calculated. Intensities are areas, averaged over directions and for a mole of the formula as it's written. A relative one has the largest as 100. Only the main shares of the kinetic energy are given.", "The values leave out spin–orbit coupling.", "The remaining notes are on the crystal's structure and ground state.", "The gap in r²SCAN is typically 20 to 30% too narrow, by our tests.", "r²SCAN puts the magnetic metals Cr, Fe and Co too low in energy beside many of their compounds, so this crystal's energy above the hull may be too high."], "values": {"infrared_active_lines": 2, "strongest_line_cm-1": 237, "its_intensity_km_per_mol": 2579, "total_intensity_km_per_mol": 2785, "highest_polar_longitudinal_frequency_cm-1": 318, "lines": [{"frequency_cm-1": 200, "symmetry": "T2", "relative_intensity": 8, "raman_active": true, "kinetic_energy": "Te 53%, Zr 36%"}, {"frequency_cm-1": 237, "symmetry": "T2", "relative_intensity": 100, "raman_active": true, "kinetic_energy": "Fe 69%, Zr 31%"}]}, "structure": {"cell": {"a": 6.056}, "sites": [["Fe", "4a", 0, 0, 0], ["Zr", "4c", 0.25, 0.25, 0.25], ["Te", "4d", 0.75, 0.75, 0.75]], "relaxed_in": "r²SCAN", "starting_structure": "a calculated one from the Alexandria database"}, "ground_state": {"method": "r²SCAN", "program": "dft", "energy_above_hull_meV_per_atom": 250, "magnetic_order": "none"}, "notes_on_the_results": {"notes": ["The Born charges, as means over directions and each element's atoms, are −6.47 for Fe, 3.45 for Zr and 3.02 for Te. A flat surface's strongest phonon polariton, at which the permittivity is −1, lies at 314 cm⁻¹."]}, "run_times": {"this_property": ["r²SCAN DFPT Γ-point phonons, permittivity and Born charges with their ground state (3 atoms, 7×7×7 k-mesh, further k-points of its own for the field's response): 30 s on 4 vCPUs (Intel Xeon)."]}}